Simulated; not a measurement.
{"property": "migration barrier of a dopant or an impurity", "host": "Al", "host_structure": "fcc", "guest": "Pd", "defect": "Pd on a site of Al, paired with a vacancy of Al", "definition": "The highest point of the lowest path that was found on which the guest can travel without end in at least one direction, counted from the defect's lowest form (a form is a relaxed local minimum). As for diffusion in equilibrium, the path needn't pass through that form, though a guest that starts there has to get out of it first. Only paths on which the vacancy stays within 4.0 Å of the guest's site count, so the path has any way that the vacancy needs round the guest as well as their exchange. It leaves out the energy to form the vacancy.", "method": "Plane-wave PAW DFT in our DFT code, on the host's r²SCAN lattice, with the supercell fixed and all atoms free. Forms were relaxed from many starts and joined by climbing-image elastic bands, in r²SCAN at 420 eV, in 108 sites with 3×3×3 k-points. In all it took 7 relaxations and 8 bands in r²SCAN. r²SCAN's barrier is from single points on the deciding structures, at 520 eV with 6×6×6 k-points. It has no spin polarisation. There is no zero-point, thermal, spin–orbit or added dispersion term.", "known_errors": "r²SCAN missed 10 measured activation energies of solutes in Cu and Al by 0.23 eV on average (at worst 0.56 too low). No other host was checked. The search can miss a lower form or path. A second one, with other random starts and twice the effort, moved 3 of 97 barriers by over 0.1 eV. VASP, on the same structures, came within 0.02 eV of 18 r²SCAN barriers of closed-shell defects in hosts with a gap, on average, and 0.11 at worst.", "migration_barrier_eV": {"r2SCAN": 1.01}, "r2SCAN_barrier_is_for_travel": "in all three dimensions", "highest_hop_in_which_the_guest_moves": {"top_over_the_lowest_form_eV": {"r2SCAN": 1.01}, "top_over_its_own_lower_end_in_r2SCAN_as_relaxed_eV": 1.01}, "diffusion_by_thermal_vacancies": {"about": "The activation energy is the formation energy, less the binding (positive if they attract), plus the migration barrier, all in r²SCAN.", "r2SCAN_vacancy_formation_eV": 0.79, "r2SCAN_binding_of_the_lowest_pair_eV": 0.08, "r2SCAN_activation_energy_eV": 1.72}, "directions": {"about": "These are r²SCAN's as relaxed, and those by extent count from form A. Directions and planes are in the conventional cell, and stand for their equivalents, which together may span more dimensions than one path does. All but the lowest had a lighter search, and so are upper bounds.", "r2SCAN_barriers_by_extent_of_travel_eV": {"in all three dimensions": 1.01}}, "path": {"about": "Structures and energies here are r²SCAN's as relaxed, before the final single points, and energies count from form A. A letter stands for all of a form's copies by symmetry, and a hop may be taken either way. Up to five of the lowest forms are listed, with those on the path. Other atoms than those named may lie well off their sites.", "forms": {"A": {"r2SCAN_energy_eV": 0.0, "is": "Pd on a site of Al, with a site of Al empty 2.8 Å from its own. Nearest to the guest are 11 Al at 2.73 to 2.80 Å."}, "B": {"r2SCAN_energy_eV": 0.1, "is": "Pd on a site of Al, with a site of Al empty 4.0 Å from its own. Nearest to the guest are 12 Al at 2.76 to 2.83 Å."}}, "hops": [{"hop": 1, "between": ["A", "A"], "largest_moves": "Pd by 3.0 Å", "r2SCAN_energies_along_it_eV": [0.0, 0.21, 0.64, 1.01, 0.87, 0.64, 0.16, 0.0], "is_the_highest": true}, {"hop": 2, "between": ["A", "A"], "largest_moves": "Al by 2.6 Å", "r2SCAN_energies_along_it_eV": [0.0, 0.12, 0.48, 0.6, 0.57, 0.31, 0.12, 0.0]}], "a_sequence_of_hops_that_repeats": [1, 2], "at_the_highest_saddle": "Nearest to the guest are 4 Al at 2.50 to 2.53 Å and 4 Al at 2.92 to 3.06 Å."}, "r2SCAN_as_relaxed_by_sites_in_the_supercell_eV": {"108": 1.01}, "structures": {"about": "The cells are the host's r²SCAN ones. The atoms are those within 4.5 Å of the guest, in Å from it, as r²SCAN relaxed them. The saddle needn't lie beside the lowest form.", "space_group": "Fm-3m (225)", "conventional_cell_ang": [[3.992, 0.0, 0.0], [0.0, 3.992, 0.0], [0.0, 0.0, 3.992]], "supercell_ang": [[0.0, 0.0, 11.975], [11.975, 0.0, 0.0], [0.0, 11.975, 0.0]], "lowest_form": ["Pd 0.00 0.00 0.00", "Al -1.93 -1.93 0.00", "Al -1.92 0.06 -1.98", "Al 0.06 -1.92 1.98", "Al -1.92 0.06 1.98", "Al 0.06 -1.92 -1.98", "Al 0.10 2.03 -1.90", "Al 0.10 2.03 1.90", "Al 2.03 0.10 1.90", "Al 2.03 0.10 -1.90", "Al -1.92 2.03 0.00", "Al 2.03 -1.92 0.00", "Al -3.95 0.06 0.00", "Al 0.06 -3.95 0.00", "Al 0.07 0.06 4.00", "Al 0.07 0.07 -4.00", "Al 0.08 4.06 0.00", "Al 4.06 0.08 0.00"], "highest_saddle": ["Pd 0.00 0.00 0.00", "Al 0.95 -0.95 -2.11", "Al 0.95 -0.95 2.11", "Al -1.03 1.03 2.07", "Al -1.03 1.03 -2.07", "Al 2.80 -0.84 0.00", "Al 0.84 -2.80 0.00", "Al -0.94 2.91 0.00", "Al -2.91 0.94 0.00", "Al -1.07 -2.93 -2.01", "Al 2.93 1.07 -2.01", "Al -1.07 -2.93 2.01", "Al 2.93 1.07 2.01", "Al 0.97 3.03 -2.00", "Al 0.97 3.03 2.00", "Al -3.03 -0.97 -2.00", "Al -3.03 -0.97 2.00", "Al 2.92 3.02 0.00", "Al -3.02 -2.92 0.00", "Al 0.96 1.06 -4.04", "Al 0.96 1.06 4.04", "Al -1.06 -0.96 -4.04", "Al -1.06 -0.96 4.04"]}, "warnings_in_any_run_including_those_set_aside": {"cutoff_below_recommended": "The cutoff of 420 eV is below the recommended 500 eV."}, "run_times": ["a stretch of the search, which is many r²SCAN relaxations and elastic bands, in our DFT code (107 atoms): 3,920 s on 16 vCPUs (AMD EPYC).", "r²SCAN single point, at the higher cutoff and on the finer mesh, in our DFT code, 3 runs (107 atoms): 379 to 452 s each on 16 vCPUs (AMD EPYC, Intel Xeon).", "r²SCAN relaxation and single point of a cell without the pair, in our DFT code, 3 runs (107 to 108 atoms): 427 to 530 s each on 16 vCPUs (AMD EPYC)."]}